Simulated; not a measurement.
{"material": "amorphous Ge₆₁Pb₃₉ oxide", "family": "optical oxide films and glasses", "design": {"base": "Ge", "second": "Pb", "second_percent": 39, "third": null, "third_percent": 0, "fourth": null, "fourth_percent": 0}, "nominal_atomic_percent": {"Ge": 23.37, "O": 61.69, "Pb": 14.94}, "method": "One cell of this glass, which learned potentials quenched from the melt and DFT then relaxed. One cell's values scatter about the glass's. Springs kept the hot anions from pairing. So fast a quench leaves more disorder than a real glass has, and the composition may really crystallise or unmix. VASP then calculated the cells in r²SCAN+rVV10 at one k-point, without spin. A cell counts as relaxed if no force is over 0.15 eV/Å. A learned potential proposes how the ions follow a strain or a field, and directions in which it slides are pinned. That can leave one cell's modulus a fifth too high. The moduli are Voigt's averages, an upper bound. Neighbours are counted within 1.32 times the cation's usual distance to its three nearest anions, and their means are over the cations. The mean bond length averages each kind of bond's median. The formation energy is from the elements' crystals and molecules, whose runs had their own cutoff and k-meshes, with no correction. The electrons' responses are plain r²SCAN's. The spectrum is of independent electrons on a finer mesh, with the empty bands raised by HSE06's shift. Tauc's line is fitted where α is 30,000 to 200,000 per cm, and no gap is given where it ends well below the cells' lowest transitions. The index is at 633 nm, from ε∞ in a finite field, with that spectrum's dispersion.", "check_against_measurements": {"summary": "Against measurements on dense films and bulk glasses of oxides and oxynitrides, this method's mean error, and its root-mean-square error in a change, were: density 1% low and 5% (45 cases); Young's modulus 18% low and 21% (29 cases); index 1% high and 3% (34 cases); dielectric constant κ 3% low and 37% (76 cases); Tauc gap 13% low and 23% (31 cases, and 1 with no value). Over amorphous materials of all sorts, they were 1% high and 2% for 50 bond lengths, and 1% high and 13% for 53 coordination numbers. No formation energy or thermal conductivity was compared.", "properties": {"density": {"bar": "met", "least_change_taken_as_resolved": "12%"}, "Young's modulus": {"bar": "missed, with an error in a change of 21% (23% among films), against a bar of 11% and 64% for predicting no change", "least_change_taken_as_resolved": "26%"}, "refractive index": {"bar": "missed, with an error in a change of 4.1% among films, against a bar of 3.5% and 19% for predicting no change", "least_change_taken_as_resolved": "7%"}, "dielectric constant κ": {"bar": "missed, with an error in a change of 37% (45% among films), against a bar of 15% and 90% for predicting no change", "least_change_taken_as_resolved": "57%"}, "Tauc gap": {"bar": "missed, with an error in a change of 23%, against a bar of 9% and 39% for predicting no change", "least_change_taken_as_resolved": "26%"}, "mean bond length": {"bar": "missed, with an error in a change of 2.7% among films, against a bar of 2% and 22% for predicting no change", "least_change_taken_as_resolved": "4%"}, "mean coordination number": {"bar": "missed, with an error in a change of 13% (15% among films), against a bar of 10% and 69% for predicting no change", "least_change_taken_as_resolved": "17%"}}}, "atoms_in_the_cell": {"Ge": 23, "O": 61, "Pb": 15}, "density_g_per_cm3": 5.582, "youngs_modulus_gpa": 36.594, "mean_coordination": 4.263, "mean_bond_length_angstrom": 2.054, "formation_energy_ev_per_atom": -1.615, "static_dielectric_constant": 11.271, "refractive_index": 1.89, "tauc_gap_ev": 4.005, "bulk_modulus_gpa": 26.723, "shear_modulus_gpa": 14.387, "electronic_dielectric_constant": 3.422, "hse06_gap_between_levels_at_gamma_ev": 4.107, "failures": [], "structure_from_the_learned_potential": {"cubic_cell_side_angstrom": 12.149, "positions_angstrom": {"Ge": [[3.187, 10.725, 3.281], [5.748, 7.698, 1.521], [5.167, 0.237, 10.76], [6.093, 9.675, 9.3], [11.835, 3.828, 2.133], [0.635, 7.142, 9.501], [8.523, 0.079, 0.883], [9.203, 3.146, 0.692], [10.447, 11.872, 3.399], [6.259, 10.679, 6.46], [8.227, 2.843, 7.26], [8.414, 0.836, 5.538], [5.902, 6.687, 10.064], [10.375, 9.24, 8.689], [8.758, 6.326, 1.213], [5.361, 10.805, 1.128], [4.016, 5.581, 0.366], [2.953, 5.716, 4.128], [2.877, 1.13, 5.14], [11.51, 7.278, 6.679], [4.833, 8.295, 4.4], [0.73, 6.2, 0.263], [2.539, 2.863, 2.881]], "O": [[11.991, 0.293, 2.944], [0.13, 6.015, 10.746], [8.739, 4.466, 6.958], [5.29, 9.135, 0.644], [10.728, 10.726, 7.904], [9.36, 11.981, 11.57], [7.278, 2.204, 5.78], [5.956, 1.643, 11.423], [3.338, 9.07, 3.92], [0.144, 6.375, 7.994], [2.008, 10.572, 2.049], [8.197, 1.791, 1.237], [11.539, 4.092, 3.792], [4.795, 4.049, 0.218], [1.876, 6.542, 3.071], [2.615, 11.597, 4.681], [2.253, 5.124, 5.588], [3.52, 4.289, 3.149], [1.741, 2.261, 4.358], [7.356, 2.492, 8.696], [9.453, 11.297, 2.054], [7.173, 7.02, 0.847], [0.499, 7.87, 0.699], [9.609, 6.751, 11.893], [4.65, 6.675, 11.287], [6.099, 8.294, 3.162], [6.927, 11.526, 1.082], [0.297, 8.64, 6.192], [2.267, 7.594, 9.547], [11.133, 6.065, 5.526], [1.215, 3.08, 1.746], [10.516, 10.522, 4.517], [10.742, 2.682, 1.374], [11.664, 8.55, 9.77], [2.294, 5.426, 0.242], [11.698, 5.293, 1.187], [9.414, 0.991, 4.137], [4.459, 9.554, 8.771], [5.205, 6.463, 8.481], [2.688, 1.241, 6.863], [9.404, 7.045, 2.655], [5.054, 11.833, 6.89], [4.448, 1.755, 4.757], [6.703, 8.268, 10.125], [4.823, 11.123, 2.766], [4.329, 11.611, 12.112], [7.075, 5.402, 10.299], [4.376, 6.658, 4.767], [10.021, 7.921, 7.535], [9.208, 3.404, 11.154], [7.111, 9.973, 7.852], [8.57, 4.59, 1.534], [9.218, 9.594, 9.923], [9.351, 1.428, 6.951], [7.58, 11.423, 5.537], [8.213, 7.05, 5.243], [5.651, 9.195, 5.676], [3.271, 1.523, 2.042], [4.47, 6.552, 1.787], [6.405, 11.175, 10.223], [4.108, 0.695, 9.488]], "Pb": [[12.085, 10.835, 6.105], [9.322, 5.158, 4.432], [1.157, 0.388, 1.177], [8.756, 11.935, 9.455], [3.051, 11.455, 8.149], [0.383, 4.02, 5.843], [0.765, 8.382, 2.926], [4.995, 2.095, 6.859], [10.473, 8.911, 11.888], [3.482, 7.649, 7.715], [7.827, 6.698, 7.301], [5.479, 2.323, 1.539], [8.526, 8.785, 3.929], [5.676, 3.474, 10.002], [9.42, 5.281, 10.096]]}}, "structure_relaxed_by_dft": {"cubic_cell_side_angstrom": 11.963, "positions_angstrom": {"Ge": [[3.125, 10.532, 3.272], [5.541, 7.51, 1.277], [5.174, 0.279, 10.61], [6.09, 9.499, 9.174], [11.561, 3.669, 2.116], [0.593, 7.046, 9.358], [8.44, 0.002, 0.862], [8.971, 3.007, 0.634], [10.41, 11.772, 3.32], [6.214, 10.502, 6.329], [8.145, 2.886, 7.073], [8.324, 0.871, 5.353], [5.843, 6.536, 10.065], [10.164, 9.171, 8.574], [8.633, 6.209, 1.094], [5.317, 10.596, 1.177], [3.858, 5.361, 0.564], [2.92, 5.629, 4.052], [2.777, 1.11, 5.121], [11.346, 7.281, 6.515], [4.83, 8.122, 4.268], [0.594, 6.07, 0.263], [2.406, 2.753, 2.875]], "O": [[0.008, 0.394, 2.927], [0.061, 5.85, 10.535], [8.646, 4.519, 6.808], [4.961, 9.011, 0.565], [10.548, 10.693, 7.864], [9.289, 11.898, 11.345], [7.176, 2.234, 5.611], [6.065, 1.641, 11.222], [3.287, 8.896, 3.954], [0.14, 6.313, 7.812], [1.976, 10.318, 2.009], [7.96, 1.671, 1.266], [11.29, 3.96, 3.777], [4.608, 3.84, 0.263], [1.808, 6.421, 2.985], [2.515, 11.383, 4.678], [2.211, 5.073, 5.532], [3.43, 4.174, 3.05], [1.62, 2.263, 4.394], [7.283, 2.494, 8.509], [9.539, 11.092, 1.938], [7.136, 7.08, 0.767], [0.386, 7.741, 0.694], [9.488, 6.611, 11.585], [4.769, 6.592, 11.499], [5.981, 8.204, 2.94], [7.016, 10.955, 1.146], [0.36, 8.655, 6.153], [2.226, 7.506, 9.456], [11.002, 6.117, 5.299], [1.159, 3.025, 1.672], [10.395, 10.48, 4.51], [10.475, 2.506, 1.384], [11.44, 8.448, 9.642], [2.185, 5.335, 0.161], [11.368, 5.128, 1.15], [9.267, 1.06, 3.917], [4.46, 9.352, 8.627], [4.994, 6.203, 8.586], [2.627, 1.242, 6.848], [9.33, 6.937, 2.52], [5.009, 11.65, 6.79], [4.337, 1.732, 4.665], [6.673, 8.09, 10.018], [4.783, 10.961, 2.816], [4.377, 11.645, 0.119], [7.009, 5.241, 10.274], [4.381, 6.494, 4.72], [9.832, 7.883, 7.367], [9.085, 3.215, 10.904], [7.099, 9.804, 7.715], [8.325, 4.484, 1.422], [8.98, 9.498, 9.788], [9.292, 1.482, 6.75], [7.505, 11.264, 5.371], [8.056, 7.083, 5.064], [5.68, 8.987, 5.566], [3.091, 1.339, 2.107], [4.408, 6.326, 1.949], [6.364, 10.986, 10.115], [4.069, 0.711, 9.367]], "Pb": [[11.935, 10.86, 6.083], [9.136, 5.153, 4.282], [1.192, 0.308, 1.058], [8.637, 11.917, 9.249], [3.016, 11.234, 8.062], [0.314, 4.025, 5.834], [0.639, 8.243, 2.925], [4.935, 2.101, 6.77], [10.186, 8.825, 11.748], [3.425, 7.456, 7.611], [7.643, 6.774, 7.11], [5.347, 2.156, 1.606], [8.359, 8.754, 3.657], [5.573, 3.425, 9.846], [9.332, 5.107, 9.836]]}}, "run_times": ["melt and quench on the learned potential PET-MAD-S 1.6 (with VASP's single points, to correct its pressure), 6 runs (99 to 102 atoms): 8,213 to 15,341 s each on 4 vCPUs (AMD EPYC).", "r²SCAN+rVV10 relaxation in VASP, 6 runs (99 to 102 atoms): 1,054 to 6,602 s each on 16 vCPUs (AMD EPYC).", "r²SCAN response to a field in VASP, 3 runs (99 to 102 atoms): 3,054 to 3,288 s each on 16 vCPUs (AMD EPYC).", "r²SCAN+rVV10 force constants in VASP, 3 runs (99 to 102 atoms): 1,494 to 2,337 s each on 16 vCPUs (AMD EPYC).", "r²SCAN+rVV10 elastic constants in VASP, 6 runs (99 to 102 atoms): 2,008 to 4,043 s each on 16 vCPUs (AMD EPYC).", "HSE06 levels in VASP, 4 runs (99 to 102 atoms): 319 to 540 s each on 16 vCPUs (AMD EPYC, Intel Xeon).", "r²SCAN optical spectrum in VASP, 4 runs (99 to 102 atoms): 1,339 to 1,653 s each on 16 vCPUs (AMD EPYC).", "r²SCAN response to a field in VASP, with no result: 14,567 s on 16 vCPUs (AMD EPYC).", "r²SCAN response to a field in VASP (again, by damped steps, as the Born charges had missed their sum rule), 2 runs (99 to 102 atoms): 4,805 to 4,829 s each on 16 vCPUs (AMD EPYC)."]}